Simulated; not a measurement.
{"formula": "BaMnF4", "space_group": "I4/mcm", "property": "electric field gradients and quadrupole couplings", "method": {"name": "r²SCAN+U (U = 1.7 eV on Mn)", "program": "dft", "known_error": "In our tests on 74 crystals, none a known magnet or with a U, 83 quadrupole couplings lay typically 10% from the measured ones, but small ones can be far off, and in four salts with nearly degenerate d orbitals Fe's Mössbauer splittings were mostly 1.6 to 3 times too large."}, "notes": ["The gradients are for atoms at rest. Vzz is the tensor's principal value of largest size. A coupling is the size of eQVzz/h, for the isotope's tabulated quadrupole moment Q (Stone, IAEA, INDC(NDS)-0833, 2021).", "The gradients are those of the magnetic state, whose order, uneven filling of the orbitals or slight distortion can give a site a gradient or an asymmetry that the structure's symmetry forbids. Where it makes a site's atoms differ, the largest is given. An NQR line leaves out the hyperfine field of that order, which would split it.", "The remaining notes are on the crystal's structure and ground state.", "In our tests on five chlorides and bromides, the gap in r²SCAN with a U was up to 1.5 eV too narrow. We have tested no fluoride, whose gap may be several eV too narrow.", "r²SCAN+U can choose the wrong magnetic order, or give one to a crystal that really has none."], "values": {"sites": {"Ba": {"Vzz_1e21_V_per_m2": -0.6, "asymmetry": 0.0, "isotope": "137Ba", "quadrupole_coupling_size_MHz": 3.42, "highest_NQR_line_MHz": 1.71}, "Mn": {"Vzz_1e21_V_per_m2": 13.6, "asymmetry": 0.17, "Vzz_axis": "at right angles to c", "isotope": "55Mn", "quadrupole_coupling_size_MHz": 109, "highest_NQR_line_MHz": 32.4}, "F": {"Vzz_1e21_V_per_m2": 3.8, "asymmetry": 0.04}}}, "structure": {"cell": {"a": 5.91, "c": 11.589}, "sites": [["Ba", "4a", 0, 0, 0.25], ["Mn", "4d", 0, 0.5, 0], ["F", "16l", 0.182, 0.682, 0.1184]], "relaxed_in": "r²SCAN+U (U = 1.7 eV on Mn)", "starting_structure": "a calculated one from the Open Quantum Materials Database"}, "ground_state": {"method": "r²SCAN+U", "program": "dft", "energy_above_hull_meV_per_atom": 81, "magnetic_order": "antiferromagnetic"}, "notes_on_the_results": {"notes": ["By Löwdin's projections, Mn's d orbitals hold 5.16 electrons, and dxy + dx²−y² − (dxz + dyz)/2 − dz² is +0.09, with z along the axis of Vzz. These counts move charge from anions to cations, so they compare only between sites with like neighbours, and to about 0.03 electron. A positive imbalance makes Vzz more positive, but uneven p orbitals, which aren't counted, often outweigh it.", "The remaining notes are on the crystal's structure and ground state.", "The crystal lies 81 meV per atom above another structure of this formula, a measured one (COD 2104461) in space group Cmc2_1."]}, "run_times": {"this_property": ["r²SCAN+U single point with electric field gradients (12 atoms, 200 k-points, spin-polarised): 39 s on 4 vCPUs (AMD EPYC).", "r²SCAN+U single point (12 atoms, 200 k-points, spin-polarised): 1.9 min on 4 vCPUs (Intel Xeon).", "Together these used 10 vCPU-minutes."]}}